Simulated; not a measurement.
{"formula": "BaPdO(AsO4)", "space_group": "C2/c", "property": "magnetic ground state among collinear orders", "method": {"name": "r²SCAN", "program": "dft", "known_error": "On insulators without a U in our tests, it told rightly whether a magnet has a net moment or is an antiferromagnet in 124 of 135, missed measured ordered moments by 0.4 μB on average, and gave an order to 9 of 22 that really have none. Its competing phases and elements may have used any of our builds. Put on one zero, their energies agreed within 0.13 meV per atom in nine of ten, but about one magnetic run in fifty ended in another state."}, "notes": ["The moments are spins alone, and a site's is that within a sphere whose radius is about 0.4 of its atom's shortest bond."], "caution": "Some of these results are doubtful; see the notes after them.", "structure": {"cell": {"a": 7.563, "b": 9.65, "c": 6.957, "beta": 103.92}, "sites": [["Ba", "4e", 0, 0.357, 0.25], ["Pd", "4a", 0, 0, 0], ["As", "4e", 0, 0.7161, 0.25], ["O", "4e", 0, 0.0752, 0.25], ["O", "8f", 0.1215, 0.1802, 0.6257], ["O", "8f", 0.135, 0.3865, 0.9175]], "relaxed_in": "r²SCAN", "starting_structure": "a calculated one from the Alexandria database"}, "values": {"magnetic_order": "antiferromagnetic", "kind_of_order_is_decided_in_this_method": true, "net_moment_μB_per_formula_unit": 0.0, "site_moments_μB": {"Pd": [0.2, -0.2]}, "list_of_orders": [{"order": "the ground state's order (spins opposed in all of the Pd–Pd pairs at 3.48 Å and none at 6.12 Å)", "energy_meV_per_magnetic_atom": -10.8}, {"order": "spins opposed in all of the Pd–Pd pairs at 3.48 Å and all at 6.12 Å", "energy_meV_per_magnetic_atom": -8.9}, {"order": "parallel spins (0.1 μB on Pd)", "energy_meV_per_magnetic_atom": 0}, {"order": "spins opposed in half of the Pd–Pd pairs at 3.48 Å and all at 6.12 Å", "energy_meV_per_magnetic_atom": 2.7}]}, "ground_state": {"method": "r²SCAN", "program": "dft", "energy_above_hull_meV_per_atom": 76}, "notes_on_the_results": {"notes": ["By their coarse meshes of k-points, the list's energies can be several meV off.", "Spins are opposed in all of the Pd–Pd pairs at 3.48 Å. The spins form alternating (001) layers, 3.4 Å apart.", "This is the lowest state found from eight collinear starts. The list's distances and energies, per Pd, are from rougher runs with fewer k-points, on the structure relaxed from parallel spins. With the two compared states relaxed and with the full k-points, this state lies 9.8 meV per Pd below parallel spins. The list leaves out the state without moments, which lies at +8.7.", "In r²SCAN, a gap as narrow as this crystal's is often half the real one, or less."]}}